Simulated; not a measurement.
{"formula": "VRuRhPt", "space_group": "Pmmm", "property": "Bader charges", "method": {"name": "r²SCAN, with Bader's analysis of the density", "program": "our DFT code", "known_error": "In our tests on over 100 crystals, our DFT code's and VASP's mean charges of an element differed by 0.01 e in the median, and by about 0.3 e at most, in perchlorates, where our DFT code's match a calculation with all the electrons."}, "notes": ["A Bader charge is not an oxidation state: in a salt it's usually smaller, and in an alloy it also counts how the atoms share the space.", "Our own script averages the atoms' charges, and gives any maximum of the density on a bond between two like atoms of a non-metal or metalloid to those atoms.", "Electrons between the atoms, as in an electride, count as an atom's unless the density has a maximum there.", "The values leave out spin–orbit coupling."], "values": {"mean_charges_e": {"V": 1.31, "Ru": -0.14, "Rh": -0.34, "Pt": -0.84}, "mean_basin_volumes_Å3": {"V": 9.0, "Ru": 14.5, "Rh": 14.5, "Pt": 16.9}}, "structure": {"cell": {"a": 3.751, "b": 3.779, "c": 3.881}, "sites": [["V", "1a", 0, 0, 0], ["Ru", "1f", 0.5, 0.5, 0], ["Rh", "1d", 0.5, 0, 0.5], ["Pt", "1g", 0, 0.5, 0.5]], "relaxed_in": "r²SCAN", "starting_structure": "a calculated one from the Alexandria database"}, "ground_state": {"method": "r²SCAN", "program": "our DFT code", "energy_above_hull_meV_per_atom": 4, "magnetic_order": "none"}, "run_times": {"this_property": ["Our DFT code, r²SCAN single point with Bader charges (4 atoms, 3,718 k-points): 33 s on 4 vCPUs (AMD EPYC)."]}}